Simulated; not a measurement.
{"formula": "Pb2(VO)3(SeO3)5", "space_group": "Pnma", "property": "relaxed structure and ground state", "method": {"name": "r²SCAN+D4", "program": "dft", "in_general": "The crystal is relaxed with density functional theory in a plane-wave PAW code, using r²SCAN+D4, with spin. That is r²SCAN, a meta-GGA functional, with the D4 correction for dispersion forces. DFT starts from a learned potential's guess (PET-MAD or PET-OMat) where that lies near the starting structure, and from the starting structure too where the guess goes far. A few collinear magnetic orders are tried wherever a moment survives, and the relaxation keeps the starting symmetry unless such an order lowers it. All this is at 0 K, for perfectly ordered crystals, without zero-point energy, spin–orbit coupling or a Hubbard U. D4 adds an attraction between pairs of atoms, whose strength goes by their elements, their numbers of neighbours and their estimated charges, and a term for triples. For many elements the pairs' strength can change abruptly with the number of neighbours, which put steps of up to 40 meV per atom in the energies of their measured crystals as we scaled the cells. Such steps turned up with Be, Na, Mg, K, Ca, Cr, Mn, Fe, Co, Ni, Rb, Sr, Tc, Ru, Pd, In, Sn, Cs, Ba, Eu, Re, Os, Tl and Pb, though seldom with some of them. Smaller ones, of up to about 7 meV per atom, also turned up with some of the other elements, most often Mo and W.", "caveats": ["Spin–orbit coupling, which is left out, may narrow this gap. In our tests on 186 insulators with lead, pooled over methods from PBE and r²SCAN to hybrids and G₀W₀, it took 0.3 eV off the gap in the median, and up to 1.4."]}, "notes": ["The dispersion term of r²SCAN+D4 can change abruptly with an atom's number of neighbours. As we scaled measured crystals' cells, this put steps of up to 13 meV per atom in the energies of some with Pb. We didn't check this crystal or its elements' references for such a step. One could make its cell and energy wrong."], "structure": {"cell": {"a": 16.84, "b": 10.721, "c": 9.015}, "sites": [["Pb", "4c", 0.192, 0.25, 0.124], ["Pb", "4c", 0.2807, 0.25, 0.6466], ["V", "4c", 0.4766, 0.25, 0.519], ["V", "8d", 0.1567, 0.5069, 0.4717], ["Se", "4c", 0.059, 0.25, 0.5994], ["Se", "8d", 0.0453, 0.019, 0.1834], ["Se", "8d", 0.1849, 0.5214, 0.8281], ["O", "4c", 0.0371, 0.25, 0.7787], ["O", "4c", 0.4276, 0.25, 0.3658], ["O", "8d", 0.0567, 0.1165, 0.0328], ["O", "8d", 0.0842, 0.6025, 0.4594], ["O", "8d", 0.0909, 0.6118, 0.1154], ["O", "8d", 0.1202, 0.0855, 0.2847], ["O", "8d", 0.1277, 0.1293, 0.6039], ["O", "8d", 0.2143, 0.5643, 0.6515], ["O", "8d", 0.2428, 0.6237, 0.9205], ["O", "8d", 0.2506, 0.6013, 0.3669]], "relaxed_in": "r²SCAN+D4", "starting_structure": "a measured one from the Crystallography Open Database", "before_relaxation": {"space_group": "Pnma", "cell": {"a": 17.013, "b": 10.71, "c": 9.059}, "sites": [["Pb", "4c", 0.1918, 0.25, 0.1327], ["Pb", "4c", 0.2823, 0.25, 0.644], ["V", "4c", 0.4787, 0.25, 0.5202], ["V", "8d", 0.1573, 0.5075, 0.4729], ["Se", "4c", 0.0622, 0.25, 0.6052], ["Se", "8d", 0.0455, 0.0188, 0.1835], ["Se", "8d", 0.1869, 0.519, 0.8268], ["O", "4c", 0.0421, 0.25, 0.7823], ["O", "4c", 0.4294, 0.25, 0.3704], ["O", "8d", 0.058, 0.1164, 0.0352], ["O", "8d", 0.0869, 0.605, 0.4687], ["O", "8d", 0.0887, 0.6137, 0.1181], ["O", "8d", 0.1191, 0.0821, 0.2867], ["O", "8d", 0.1292, 0.1309, 0.6037], ["O", "8d", 0.2156, 0.5633, 0.6531], ["O", "8d", 0.2422, 0.6227, 0.9207], ["O", "8d", 0.2488, 0.6019, 0.3646]]}}, "values": {"volume_Å3_per_atom": 14.53, "density_g_per_cm3": 5.1, "formation_energy_eV_per_atom": -1.533, "band_gap_eV": 1.81, "least_direct_gap_eV": 1.81, "magnetic_order": "antiferromagnetic", "net_spin_moment_μB_per_formula_unit": 0.0, "largest_atomic_spin_moment_μB": 0.7}, "measured": ["The calculation began from the structure of COD 4315914 (Li et al., Inorganic Chemistry, 2010, doi:10.1021/ic100462r)."], "notes_on_the_results": {"notes": ["Relaxed Pb₂(VO)₃(SeO₃)₅: space group Pnma, 112 atoms in the primitive cell, 14.53 Å³ per atom, 5.10 g/cm³", "Neighbours: Pb1 has 8 O at 2.55 to 2.97 Å [2 more O at 3.19 Å]. Pb2 has 8 O at 2.48 to 2.91 Å. V1 and V2 have 6 O (1 at 1.60 to 1.61 and 5 at 1.95 to 2.24 Å) [VO₆ octahedron, uneven bonds, angles 69 to 109°]. Se1, Se2 and Se3 have 3 O at 1.66 to 1.74 Å [SeO₃ trigonal pyramid]. O1 has 1 Se at 1.66 Å and 1 V at 2.09 Å (Se–O–V 164°). O2 and O4 have 1 V at 1.60 to 1.61 Å. O3, O5, O6 and O8 have 1 Se at 1.71 to 1.73 Å, 1 V at 1.99 to 2.06 Å (Se–O–V 117 to 122°) and 1 Pb at 2.55 to 2.81 Å. O7 has 1 Se at 1.74 Å, 1 V at 1.95 Å (Se–O–V 135°) and 1 Pb at 2.91 Å. O9 has 1 Se at 1.69 Å, 1 V at 2.24 Å and 1 Pb at 2.48 Å. O10 has 1 Se at 1.74 Å, 1 V at 2.10 Å (Se–O–V 101°) and 2 Pb at 2.60 and 2.97 Å. The shortest Pb–V distance is 3.49 Å.", "Formation energy: −1.533 eV per atom, from fcc Pb (space group Fm-3m), bcc V (space group Im-3m), trigonal Se (space group P3_121) and O₂ molecules.", "Magnetism: undecided, since the lowest states are too close to rank with confidence. One has a net moment of 1.0 μB per formula unit, and the results here are for another, which is antiferromagnetic, with no net moment. Spins are opposed in all of the V2–V2 pairs at 5.21 Å and in all at 5.30 Å. The moments within atomic spheres, whose radii are about 0.4 of each atom's shortest bond and so grow with it, are V1 ±0.70, V2 ±0.69, O2 ±0.11, O4 ±0.11 μB. A doubled cell would be over our limit of 160 atoms, so spins that are one cell apart were parallel in every start.", "This is the lowest state found from 48 collinear starts. On the structure relaxed from parallel spins, rougher runs with fewer k-points give the states these energies in meV per V, by the share of pairs that are opposed: this order (all of V2–V2 at 5.21 Å, all at 5.30 Å and half of V1–V2 at 6.07 Å), −1.4; all of V2–V2 at 5.21 Å, none at 5.30 Å and half of V1–V2 at 6.07 Å, −1.3; all of V2–V2 at 5.21 Å, half at 5.30 Å and half of V1–V2 at 6.07 Å, −1.2; parallel, 0. With the full k-points, and relaxed only where that promised a gain, this state lies 1.4 meV per V below parallel spins. Relaxing this order promised next to no gain, so its structure is the one to which the parallel start relaxed. The gap depends on the order: in r²SCAN+D4 and on the same k-points, the other state, with a net moment of 1.0 μB per formula unit, has a gap that is 0.09 eV narrower. In the rougher runs, an opposed order at −1.4 meV per V has a gap in r²SCAN+D4 that is 0.17 eV wider than parallel spins'. The list leaves out further states, from −1.2 up.", "Band gap (r²SCAN+D4): 1.81 eV, direct, at Γ. Spin–orbit coupling, which is left out, may narrow this gap. In our tests on 186 insulators with lead, pooled over methods from PBE and r²SCAN to hybrids and G₀W₀, it took 0.3 eV off the gap in the median, and up to 1.4."]}, "run_times": {"this_calculation": ["The learned potential PET-OMat, first guess at the structure, which DFT may not use (112 atoms): 21 s on 4 vCPUs (AMD EPYC).", "r²SCAN+D4 single point, 53 runs (112 atoms): from 27 s (4 k-points, spin-polarised, light settings) to 9.9 min (24 k-points, spin-polarised) on 16 vCPUs (Intel Xeon), summing to 99 min.", "r²SCAN+D4 relaxation (112 atoms, 8 k-points, spin-polarised, 8 steps): 8.3 min on 16 vCPUs (Intel Xeon).", "r²SCAN+D4 single point with band energies, 2 runs (112 atoms, 24 k-points, spin-polarised): 11 min (bands at 38 k-points) and 16 min (bands at 21 k-points) on 16 vCPUs (Intel Xeon).", "Together these used 36 vCPU-hours."]}}